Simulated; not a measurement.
{"formula": "Tl3LaNp2S6", "space_group": "C2/m", "property": "a calculation that gave no result", "of": {"calculation": "a Mössbauer calculation", "settings": {"element": "Np"}}, "method": {"name": "a Mössbauer calculation, for the crystal as relaxed in r²SCAN+rVV10", "program": "dft"}, "notes": ["The remaining notes are on the crystal's structure and ground state.", "A partly filled 5f shell has several states in r²SCAN, and a calculation can end in one that is up to 0.1 eV per atom above the lowest, with another gap and another ranking of the magnetic orders.", "The ground state's moments on neptunium are the spins alone, without the orbital moments that spin–orbit coupling brings. The real moments on neptunium, and their order, may be quite different, or they may vanish.", "r²SCAN puts the filled 5f levels of neptunium too high and the empty ones too low, so the real gap may be much wider than r²SCAN's.", "With spin–orbit coupling a gap in r²SCAN+rVV10 is usually too narrow, so it needn't be nearer the real one than the gap without.", "r²SCAN+rVV10 can choose the wrong magnetic order, or give one to a crystal that really has none."], "structure": {"cell": {"a": 7.211, "b": 12.481, "c": 7.755, "beta": 108.03}, "sites": [["Tl", "2a", 0, 0, 0], ["Tl", "4g", 0, 0.3341, 0], ["La", "2d", 0, 0.5, 0.5], ["Np", "4h", 0, 0.1667, 0.5], ["S", "4i", 0.2268, 0, 0.7032], ["S", "8j", 0.2391, 0.3294, 0.7054]], "relaxed_in": "r²SCAN+rVV10", "starting_structure": "a calculated one from the Alexandria database"}, "ground_state": {"method": "r²SCAN+rVV10", "program": "dft", "energy_above_hull_meV_per_atom": 6, "magnetic_order": "antiferromagnetic"}, "notes_on_the_results": {"notes": ["It was stopped before it finished."]}, "run_times": {"this_calculation": ["r²SCAN+rVV10 single point with electric field gradients, with its SCF unconverged (24 atoms, 72 k-points, spin-polarised, 800 eV cutoff): 91 min on 16 vCPUs (Intel Xeon).", "r²SCAN+rVV10 single point with electric field gradients, unfinished (24 atoms, 72 k-points, spin-polarised, 800 eV cutoff): 5.0 h on 16 vCPUs (Intel Xeon).", "Together these used 104 vCPU-hours."]}}